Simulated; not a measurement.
{"formula": "Na4CrNp3N8", "space_group": "C2/m", "property": "magnetic ground state among collinear orders", "method": {"name": "r²SCAN", "program": "dft", "known_error": "On compounds of Ce, Yb and the actinides in our tests, it told rightly whether a magnet has a net moment or is an antiferromagnet in 29 of 41, and gave moments to 30 of 43 that have no magnetic order."}, "notes": ["The moments are spins alone, and a site's is that within a sphere whose radius is about 0.4 of its atom's shortest bond.", "A label such as Np2 counts that element's sites, in the structure's order.", "The values with spin–orbit coupling rest on a further run, with no atom moved and the spins started along c. All the others leave it out. A small change in an actinide's spin doesn't show that the coupling matters little.", "The polarisation is averaged over about 0.1 eV.", "A partly filled 5f shell has several states in r²SCAN, and a calculation can end in one that is up to 0.1 eV per atom above the lowest, with another gap and another ranking of the magnetic orders. In our tests, r²SCAN's volumes for metals with moments on uranium, plutonium or americium ran from 6% too small to 15% too large. An order of the 5f electrons can distort a crystal far more here than it really does: in our tests it strained a cubic one by 3.5%.", "The moments on neptunium are the spins alone, without the orbital moment, which opposes the spin and is usually as large or larger. The real moments on neptunium, and their order, may be quite different, and in many such metals they vanish.", "r²SCAN can give a metal moments that are too large, or that the real one lacks, and can choose the wrong order."], "caution": "Some of these results are doubtful; see the notes after them.", "values": {"magnetic_order": "ferromagnetic", "kind_of_order_is_decided_in_this_method": false, "net_moment_μB_per_formula_unit": 7.0, "magnetisation_T": 0.37, "site_moments_μB": {"Cr": 2.51, "Np2": 1.55, "Np1": 1.14, "N2": -0.11, "N1": -0.16, "N3": -0.16}, "spin_polarisation_at_fermi_level_percent": 100, "whole_band_gap_of_the_insulating_spin_eV": 1.59, "with_spin_orbit": {"sizes_of_spin_moments_μB": {"Cr": 2.51, "Np": {"from": 1.04, "to": 1.39}, "N": 0.13}, "net_spin_moment_μB_per_formula_unit": 6.68}, "without_it_on_the_same_k_points": {"sizes_of_spin_moments_μB": {"Cr": 2.51, "Np": {"from": 1.14, "to": 1.56}, "N": 0.15}, "net_spin_moment_μB_per_formula_unit": 7.0}, "list_of_orders": [{"order": "parallel spins", "energy_meV_per_magnetic_atom": 0}, {"order": "spins opposed in none of the Cr–Np pairs at 3.35 Å and all at 5.91 Å", "energy_meV_per_magnetic_atom": 0.2}, {"order": "spins opposed in 1/3 of the Cr–Np pairs at 3.35 Å and 1/3 at 5.91 Å", "energy_meV_per_magnetic_atom": 9.3}, {"order": "spins opposed in 1/3 of the Cr–Np pairs at 3.35 Å and 2/3 at 5.91 Å", "energy_meV_per_magnetic_atom": 12.4}, {"order": "Cr opposed to Np (spins opposed in all of the Cr–Np pairs at 3.35 Å and all at 5.91 Å)", "energy_meV_per_magnetic_atom": 51}]}, "structure": {"cell": {"a": 11.459, "b": 6.794, "c": 6.855, "beta": 125.36}, "sites": [["Na", "2a", 0, 0, 0], ["Na", "2b", 0, 0.5, 0], ["Na", "4e", 0.25, 0.25, 0], ["Cr", "2c", 0, 0, 0.5], ["Np", "2d", 0, 0.5, 0.5], ["Np", "4f", 0.25, 0.25, 0.5], ["N", "4i", 0.2301, 0, 0.6846], ["N", "4i", 0.2826, 0, 0.3064], ["N", "8j", 0.0254, 0.247, 0.3152]], "relaxed_in": "r²SCAN", "starting_structure": "a calculated one from the Alexandria database"}, "ground_state": {"method": "r²SCAN", "program": "dft", "energy_above_hull_meV_per_atom": 40}, "notes_on_the_results": {"notes": ["By their coarse meshes of k-points, the list's energies can be several meV off.", "The crystal's relaxation began in space group R-3m with 16 atoms in the primitive cell, and didn't keep that symmetry.", "The magnetic order is undecided, since the lowest states are too close to rank with confidence. One of them has a net moment of 5.0 μB per formula unit, and the values are for another.", "This is the lowest state found from 12 collinear starts. The list's distances and energies, per Cr or Np atom, are from rougher runs with fewer k-points, on the structure to which parallel spins first relaxed. With the two compared states relaxed and with the full k-points, the best other state (spins opposed in 1/3 of the pairs at 3.35 Å and 1/3 at 5.91 Å) lies 3.1 meV per Cr or Np atom higher. The list leaves out further states, from +12.7 up.", "Parallel spins gain 19.0 meV per Cr or Np atom by a distortion that changes the crystal's symmetry, to which an opposed order led, and the comparison allows for that. Much of that gain may come from another filling of the f orbitals, and not from the atoms' moves.", "It is a half-metal, with its gap in the minority spin. DFT can miss strong correlation in the 5f bands of neptunium, so the real states at the Fermi level may be quite different.", "The ground state's bands, in r²SCAN, touch or overlap only slightly, and that functional can close a real gap."]}}